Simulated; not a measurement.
{"formula": "Sr3CuPtO6", "space_group": "C2/c", "property": "electronic permittivity and Born charges", "method": {"name": "HSE06 perturbation theory, with the ions held, on the structure from r²SCAN, in its magnetic order and averaged over that order's domains", "program": "dft", "known_error": "In our tests of HSE06 on 15 magnetic insulators, beside four in which it gave no value or didn't finish, the electronic permittivity was typically 6% from the measured one, and no crystal's mean error was much over 10%, except in two compounds of Eu, whose values were 20 and 51% too high."}, "notes": ["The indices and the reflectance, at normal incidence, hold well below the gap and above the vibrations, and the polarisability is by Clausius and Mossotti's relation. A single permittivity is a mean over directions, and the single index and the reflectance follow from the mean electronic permittivity. The principal indices are listed lowest first, and the birefringence is their spread.", "Tensors have x along a and y in the plane of a and b, and a Born tensor is that of the atom at its site's listed position, with a row for each direction of the field. An element's sites are numbered in the structure's order.", "The structure's stability wasn't tested in HSE06.", "The values leave out spin–orbit coupling.", "The remaining notes are on the crystal's structure and ground state.", "r²SCAN can choose the wrong magnetic order, or give one to a crystal that really has none."], "caution": "Some of these results are doubtful; see the notes after them.", "structure": {"cell": {"a": 9.344, "b": 9.744, "c": 6.687, "beta": 91.55}, "sites": [["Sr", "4e", 0, 0.1008, 0.25], ["Sr", "8f", 0.1855, 0.426, 0.3768], ["Cu", "4e", 0, 0.6943, 0.25], ["Pt", "4c", 0.25, 0.25, 0], ["O", "8f", 0.0557, 0.3382, 0.0358], ["O", "8f", 0.146, 0.072, 0.9288], ["O", "8f", 0.2091, 0.3134, 0.7151]], "relaxed_in": "r²SCAN", "starting_structure": "a measured one from the Crystallography Open Database"}, "values": {"electronic_permittivity": 4.19, "refractive_index": 2.05, "principal_refractive_indices": [1.964, 1.999, 2.17], "birefringence": 0.205, "reflectance_below_the_gap": 0.118, "electronic_polarisability_Å3_per_formula_unit": 18.7, "electronic_permittivity_tensor": [[4.4, 0, 0.41], [0, 4.0, 0], [0.41, 0, 4.17]], "born_charges_e": [{"site": "Sr1", "mean": 2.68, "tensor": [[2.96, 0, -0.27], [0, 2.6, 0], [-0.29, 0, 2.5]]}, {"site": "Sr2", "mean": 2.63, "tensor": [[2.24, 0.09, -0.19], [0.25, 2.82, 0.3], [-0.19, 0.22, 2.82]]}, {"site": "Cu", "mean": 1.75, "tensor": [[2.57, 0, 0.85], [0, 0.66, 0], [0.88, 0, 2.01]]}, {"site": "Pt", "mean": 2.45, "tensor": [[2.72, -0.33, 0.81], [-0.05, 2.44, -0.17], [0.82, -0.32, 2.19]]}, {"site": "O1", "mean": -2.0, "tensor": [[-2.6, 0.64, -0.04], [0.54, -1.5, -0.16], [-0.09, -0.09, -1.89]]}, {"site": "O2", "mean": -2.1, "tensor": [[-1.87, -0.51, -0.15], [-0.61, -2.7, -0.25], [-0.16, -0.35, -1.72]]}, {"site": "O3", "mean": -1.97, "tensor": [[-1.89, 0.28, -0.32], [0.02, -1.46, 0.49], [-0.26, 0.5, -2.56]]}]}, "ground_state": {"method": "r²SCAN", "program": "dft", "energy_above_hull_meV_per_atom": 0, "magnetic_order": "antiferromagnetic"}, "notes_on_the_results": {"notes": ["Where the gap without exact exchange is narrow or closed, as it is here, HSE06's electronic permittivity can be far off.", "The remaining notes are on the crystal's structure and ground state.", "Without a U, the gap in r²SCAN of a compound with moments on an open d shell can be several times too narrow."]}, "run_times": {"this_property": ["HSE06 single point (44 atoms, 18 k-points, spin-polarised): 2.9 min on 16 vCPUs (AMD EPYC).", "HSE06 DFPT permittivity and Born charges with their ground state (44 atoms, 18 k-points, spin-polarised): 1.8 h on 32 vCPUs (AMD EPYC).", "Together these used 60 vCPU-hours."]}}